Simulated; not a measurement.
{"formula": "Ag6Zn6Ga", "space_group": "P6/mmm", "property": "Bader charges", "method": {"name": "r²SCAN, with Bader's analysis of the density", "program": "our DFT code", "known_error": "In our tests on over 100 crystals, our DFT code's and VASP's mean charges of an element differed by 0.01 e in the median, and by about 0.3 e at most, in perchlorates, where our DFT code's match a calculation with all the electrons."}, "notes": ["Sites are numbered by element in the order of the structure's list, and are given only where an element's atoms differ by 0.05 e or more.", "A Bader charge is not an oxidation state: in a salt it's usually smaller, and in an alloy it also counts how the atoms share the space.", "Our own script averages the atoms' charges, and gives any maximum of the density on a bond between two like atoms of a non-metal or metalloid to those atoms.", "Electrons between the atoms, as in an electride, count as an atom's unless the density has a maximum there."], "values": {"mean_charges_e": {"Ag": -0.19, "Zn": 0.15, "Ga": 0.24}, "charges_of_unlike_sites_e": {"Ag1": -0.26, "Ag2": -0.09, "Ag3": -0.21}, "mean_basin_volumes_Å3": {"Ag": 18.5, "Zn": 13.5, "Ga": 18.9}}, "structure": {"cell": {"a": 5.09, "c": 9.41}, "sites": [["Ag", "2c", "1/3", "2/3", 0], ["Ag", "2d", "1/3", "2/3", 0.5], ["Ag", "2e", 0, 0, 0.3557], ["Zn", "6i", 0.5, 0, 0.2473], ["Ga", "1a", 0, 0, 0]], "relaxed_in": "r²SCAN", "starting_structure": "a calculated one from the Alexandria database"}, "ground_state": {"method": "r²SCAN", "program": "our DFT code", "energy_above_hull_meV_per_atom": 57, "magnetic_order": "none"}, "run_times": {"this_property": ["Our DFT code, r²SCAN single point with Bader charges (13 atoms, 600 k-points): 79 s on 4 vCPUs (Intel Xeon)."]}}